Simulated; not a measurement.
{"formula": "BaMgCdCl6", "space_group": "P-31c", "property": "refractive index and optical absorption", "method": {"name": "r²SCAN+rVV10 by independent particles, moved to HSE06's gap, without excitons, local fields, phonons or spin–orbit coupling", "program": "dft", "known_error": "In our tests on 54 crystals with direct gaps over 1.2 eV, it missed the refractive index measured below the gap by 3% on average, while Abbe numbers were about a quarter too high, and absorption near the edge was often only half the measured."}, "notes": ["The onsets rest on HSE06's gap, which is too narrow in such halides, and leave out excitons, which lower a real edge and so take back part of that error. In our tests on five, that gap lay from 1.5 eV under the measured edge of absorption to 0.3 above it.", "The remaining notes are on the crystal's structure and ground state.", "The gap of a halide in r²SCAN+rVV10 is typically 25 to 35% too narrow, by our tests."], "values": {"refractive_index_at_long_wavelengths": 1.71, "electronic_permittivity": 2.93, "refractive_index_at_589_nm": 1.74, "refractive_index_at_589_nm_by_polarisation": {"across c": 1.74, "along c": 1.73}, "birefringence_at_long_wavelengths": 0.008, "birefringence_at_589_nm": 0.008, "abbe_number": 44, "onset_of_direct_absorption_at_1_per_μm_eV": 6.08, "onset_above_band_gap_eV": 0.23, "onset_of_direct_absorption_at_10_per_μm_eV": 6.36, "direct_absorption_at_589_nm_per_μm": 0, "efficiency_of_an_ideal_solar_cell_0.5_μm_thick_by_direct_absorption_percent": 0.0}, "structure": {"cell": {"a": 6.657, "c": 13.11}, "sites": [["Ba", "2b", 0, 0, 0], ["Mg", "2c", "1/3", "2/3", 0.25], ["Cd", "2d", "2/3", "1/3", 0.25], ["Cl", "12i", 0.0133, 0.3775, 0.1385]], "relaxed_in": "r²SCAN+rVV10", "starting_structure": "a calculated one from the Alexandria database"}, "ground_state": {"method": "r²SCAN+rVV10", "program": "dft", "energy_above_hull_meV_per_atom": 41, "magnetic_order": "none"}, "notes_on_the_results": {"notes": ["Every transition is moved up by 0.79 eV, which makes the least direct gap 5.85 eV, as in HSE06. That is also its band gap.", "The transition across r²SCAN+rVV10's least direct gap, at Γ, is weak: its Kane energy 2|p|²/m is 0.57 eV, as a mean over polarisations (0.86 across c and 0.00 along c). That is summed over the 2 transitions within about 0.03 eV of the lowest. The first transition at that point whose mean Kane energy is 1 eV or more lies 0.30 eV higher.", "Some polarisation reaches 1 per μm at 6.00 eV, and at 6.15 eV all of them do, a spread of 0.15 eV. By axis, it is first reached at 6.00 eV across c and 6.15 eV along c.", "Up to 13 eV, the mean ε₂, smoothed by 0.1 eV, has peaks of 1.6 at 6.9 eV, 4.2 at 8.7 eV, 3.9 at 9.7 eV and 3.9 at 11.4 eV."]}, "run_times": {"this_property": ["HSE06 single point with band energies (18 atoms, 12 k-points, bands at 3 k-points): 18 s on 16 vCPUs (AMD EPYC).", "r²SCAN+rVV10 single point with independent-particle optics (18 atoms, 48 k-points, 182 bands, k·p interpolation between the k-points): 2.0 min on 4 vCPUs (Intel Xeon).", "r²SCAN+rVV10 single point with independent-particle optics (18 atoms, 48 k-points, 1 k-point for the optics, 60 empty bands): 50 s on 4 vCPUs (Intel Xeon).", "Together these used 16 vCPU-minutes."]}}